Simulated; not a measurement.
{"material": "amorphous SiO₂/largely crystalline HfO₂ with an oxide layer of 50% Po and 50% Zr", "family": "dipole layers between amorphous silica and largely crystalline hafnia", "design": {"dopant": "Zr", "codopant": "Po", "share": 50}, "added_cations_1e14_per_cm2": {"Po": 3.63, "Zr": 3.63}, "method": "Learned potentials made this structure. NEP89 quenched the two films, and PET-MAD relaxed them, and then, with every mass set to 25 u, melted the middle of the stack at 5000 K, held it at 3200 K for 4.5 ps, cooled it to 1400 K in 9 ps and then to 100 K, and relaxed it. r²SCAN at 500 eV (PAW, Γ point, dipole correction) then relaxed it for up to 12 steps, towards 0.12 eV/Å. Atoms tagged 0 stayed where the potentials put them, and those tagged 2 moved as one body. The undoped stacks' and crystalline oxides' values were calculated beforehand in the DFT code, with the same PAW files. A threshold shift is the vacuum step of a blank, which is the same stack with a layer of HfO₂, less this stack's.", "check_against_measurements": "This method missed its check: for six elements, differences between mean shifts were 0.32 V off, where 0.25 was allowed and predicting no change gives 0.44. That supports a large change's direction, and not its size. The other quantities are unchecked. No measured shift was compared for Po. No measured shift was compared for Zr.", "limits": "There is no silicon channel, gate metal or fixed charge, and the layer was put at the interface by hand. The potentials have no explicit long-range electrostatics. PET-MAD's energies favour large dipoles more than r²SCAN's do, so it probably exaggerates differences between layers. The slab's free faces can set its gap. The melt's height is fixed by an assumed volume for each oxide, which the added thickness mostly repeats.", "note": "This is one small glass. Its step scatters from glass to glass by 0.6 to 1.2 V, depending on the layer, so only the mean of many is a prediction. A state's shares are as the DFT code divides it among the atoms, and another division would give other shares.", "zero_of_the_shifts": "The blank only adds HfO₂ to HfO₂, which should shift nothing, yet its vacuum step lies 0.26 ± 0.05 V from that of the stack with no layer, for an unknown cause. So the zero of these shifts is unsure by about that much, and those from the blank were mostly more negative than the measured ones.", "threshold_shift_of_all_cells_V": {"mean": -0.656, "standard_error": 0.065, "cells": 125, "mean_from_the_stack_with_no_layer": -0.385}, "r2SCAN": {"vacuum_step_hafnia_less_silica_eV": -1.896, "slab_gap_eV": 3.622, "highest_filled_state_shares": {"O": 0.93, "Si": 0.0, "Hf": 0.06, "Zr": 0.0, "Po": 0.0}, "lowest_empty_state_shares": {"O": 0.47, "Si": 0.02, "Hf": 0.02, "Zr": 0.05, "Po": 0.44}, "threshold_shift_V": 0.256, "largest_force_left_eV_per_angstrom": 0.101, "dopants": {"Po": {"effective_coordination_number": 3.41, "oxygen_bond_angstrom": 2.037, "share_of_its_oxygens_on_Si": 0.79, "share_of_its_oxygens_on_Hf": 0.14}, "Zr": {"effective_coordination_number": 5.04, "oxygen_bond_angstrom": 2.075, "share_of_its_oxygens_on_Si": 0.42, "share_of_its_oxygens_on_Hf": 0.63}}, "Si_O_Si_bridges": 39, "oxygens_on_one_Si": 19, "O_O_bonds": 0}, "HSE06_on_that_structure": {"vacuum_step_hafnia_less_silica_eV": -2.025, "slab_gap_eV": 4.644}, "structure_from_the_learned_potentials": {"cell_angstrom": [10.5, 10.5, 29.0], "elements": "O O Si O Si O Si O O O O Si O Si O O Si O O O O O O Si O O O O Si O O O Si Si Si O O Si O O Si O Si O O Si Si O O Si O Si Si O Si Si O O O O O O O O O O O Si O O Si Si O O Hf Hf O O O Hf Hf O O O O Hf Hf O Hf O Hf Hf O O O O O O O Hf Hf O O O O O O O O O Hf Hf O O O Hf Hf O O Hf O Hf O O O O Hf O Hf Hf O Hf Hf O O O O O Hf O Hf O O O O O Zr Zr O O Zr Po O O O O O Po O O Zr O O O O Po Po O", "tags": "000011001110110101010000001100001000010110110011101011110100011001001010111221221112122122212111212211112111122112121222212221112221122212121221111111111111111111111111", "positions_angstrom": [[2.664, 7.051, 7.4], [5.564, 3.476, 7.871], [6.219, 0.589, 6.901], [2.446, 10.055, 8.811], [3.6, 4.979, 13.889], [9.813, 0.002, 9.271], [6.163, 3.412, 6.371], [1.375, 8.033, 5.367], [9.311, 8.344, 17.755], [7.823, 6.767, 10.249], [6.951, 7.387, 16.684], [8.824, 4.387, 7.189], [3.512, 5.108, 12.255], [6.181, 10.098, 11.417], [7.292, 1.156, 8.013], [1.025, 5.551, 11.16], [5.41, 6.345, 5.877], [3.786, 6.862, 9.894], [6.736, 7.254, 5.568], [0.995, 8.744, 10.35], [0.376, 8.959, 7.618], [8.032, 5.595, 7.869], [9.531, 3.603, 8.429], [0.558, 3.048, 8.451], [3.46, 4.846, 8.45], [6.916, 9.828, 6.167], [4.921, 5.664, 14.507], [6.167, 8.463, 11.438], [0.179, 8.973, 6.02], [4.008, 6.889, 5.183], [3.392, 2.081, 8.471], [5.607, 4.732, 5.553], [0.628, 3.961, 11.346], [7.649, 8.38, 6.359], [3.836, 6.4, 8.327], [9.908, 4.815, 6.048], [5.872, 1.86, 5.904], [4.363, 8.811, 13.358], [5.21, 6.528, 7.476], [7.723, 6.802, 12.859], [8.527, 2.666, 11.672], [7.77, 8.082, 7.969], [4.107, 6.418, 11.44], [10.014, 6.855, 9.046], [9.162, 8.438, 5.721], [3.307, 0.58, 7.849], [8.43, 6.852, 8.761], [9.422, 2.564, 17.815], [9.498, 3.963, 11.524], [0.934, 4.253, 5.943], [1.262, 3.262, 12.66], [4.21, 3.451, 8.735], [8.241, 0.62, 9.354], [5.558, 0.953, 10.582], [0.764, 9.674, 9.005], [8.18, 8.506, 16.533], [0.987, 2.714, 5.321], [4.617, 3.531, 10.309], [1.383, 4.032, 7.472], [1.86, 5.415, 5.309], [4.829, 0.07, 7.597], [1.048, 3.112, 9.995], [8.422, 1.966, 10.239], [2.594, 0.757, 6.394], [7.766, 3.491, 6.389], [9.276, 1.732, 12.801], [0.278, 0.039, 5.514], [2.464, 6.873, 5.78], [8.841, 7.977, 15.132], [0.528, 1.597, 7.703], [6.876, 7.035, 11.514], [1.073, 1.298, 6.173], [2.501, 3.586, 16.642], [4.454, 2.072, 18.248], [8.273, 3.571, 16.23], [2.374, 8.823, 23.396], [0.903, 8.826, 22.003], [10.138, 3.525, 20.118], [8.874, 8.834, 21.795], [2.376, 1.821, 23.395], [8.681, 8.719, 19.741], [9.515, 0.054, 20.024], [6.922, 9.165, 18.964], [1.228, 0.074, 23.817], [2.309, 6.936, 19.328], [2.375, 5.319, 23.393], [10.291, 3.572, 22.28], [4.775, 3.64, 20.241], [7.628, 5.324, 23.38], [3.673, 7.072, 23.766], [5.038, 7.073, 22.29], [3.025, 1.719, 19.712], [3.671, 0.072, 23.771], [7.578, 3.622, 20.085], [7.714, 4.706, 17.89], [7.571, 6.817, 19.684], [8.874, 1.823, 21.798], [4.565, 0.45, 16.367], [0.906, 5.322, 21.997], [5.035, 0.073, 22.293], [3.527, 5.311, 19.747], [0.989, 7.319, 16.14], [7.523, 9.975, 16.432], [10.421, 3.573, 15.759], [3.62, 8.827, 21.81], [4.583, 8.766, 17.982], [10.105, 7.208, 20.046], [4.984, 5.369, 18.319], [3.748, 3.354, 14.29], [6.15, 8.824, 21.997], [5.039, 3.572, 22.29], [8.882, 5.192, 19.55], [7.756, 1.995, 15.084], [6.152, 1.821, 22.003], [2.215, 10.458, 20.204], [10.293, 7.073, 22.279], [3.254, 8.908, 19.617], [8.925, 7.076, 23.748], [6.482, 0.071, 23.815], [7.627, 8.824, 23.382], [8.878, 5.325, 21.795], [5.755, 0.096, 18.094], [1.228, 3.573, 23.817], [8.923, 0.076, 23.758], [3.624, 1.82, 21.809], [5.685, 8.298, 14.153], [0.712, 7.338, 18.129], [2.266, 3.811, 19.455], [7.629, 1.822, 23.386], [10.29, 0.076, 22.283], [3.672, 3.569, 23.766], [4.158, 2.5, 16.212], [8.797, 1.953, 19.639], [6.152, 5.324, 21.996], [6.483, 3.577, 23.811], [1.23, 7.07, 23.811], [4.714, 7.188, 20.202], [8.922, 3.575, 23.751], [0.861, 3.387, 17.917], [3.624, 5.319, 21.81], [6.095, 3.518, 18.662], [0.906, 1.824, 22.001], [6.484, 7.075, 23.81], [7.023, 1.56, 18.691], [1.617, 1.617, 18.306], [5.669, 5.983, 11.459], [5.951, 7.209, 18.53], [1.518, 3.135, 14.663], [3.714, 7.631, 12.425], [5.988, 3.257, 16.559], [6.695, 6.614, 14.633], [8.378, 0.403, 14.126], [2.238, 1.277, 15.364], [8.052, 5.13, 15.095], [2.082, 5.226, 14.471], [10.488, 5.396, 18.15], [7.035, 3.198, 12.098], [10.35, 7.244, 11.113], [3.231, 9.096, 14.524], [7.464, 10.042, 10.266], [2.796, 9.997, 16.152], [1.945, 9.058, 17.847], [4.72, 0.074, 19.916], [0.59, 7.73, 13.193], [6.936, 0.368, 12.739], [5.15, 2.413, 11.883], [10.48, 6.508, 14.631], [4.671, 10.103, 12.408]]}, "structure_after_r2SCAN": {"cell_angstrom": [10.5, 10.5, 29.0], "elements": "O O Si O Si O Si O O O O Si O Si O O Si O O O O O O Si O O O O Si O O O Si Si Si O O Si O O Si O Si O O Si Si O O Si O Si Si O Si Si O O O O O O O O O O O Si O O Si Si O O Hf Hf O O O Hf Hf O O O O Hf Hf O Hf O Hf Hf O O O O O O O Hf Hf O O O O O O O O O Hf Hf O O O Hf Hf O O Hf O Hf O O O O Hf O Hf Hf O Hf Hf O O O O O Hf O Hf O O O O O Zr Zr O O Zr Po O O O O O Po O O Zr O O O O Po Po O", "tags": "000011001110110101010000001100001000010110110011101011110100011001001010111221221112122122212111212211112111122112121222212221112221122212121221111111111111111111111111", "positions_angstrom": [[2.664, 7.051, 7.4], [5.564, 3.476, 7.871], [6.219, 0.589, 6.901], [2.446, 10.055, 8.811], [3.427, 5.197, 13.843], [9.839, 0.041, 9.262], [6.163, 3.412, 6.371], [1.375, 8.033, 5.367], [9.074, 8.738, 17.614], [7.698, 6.788, 10.213], [6.742, 7.785, 16.478], [8.824, 4.387, 7.189], [3.399, 5.301, 12.216], [6.174, 10.241, 11.347], [7.292, 1.156, 8.013], [1.027, 5.69, 11.073], [5.41, 6.345, 5.877], [3.835, 6.916, 9.864], [6.736, 7.254, 5.568], [0.971, 8.765, 10.346], [0.376, 8.959, 7.618], [8.032, 5.595, 7.869], [9.531, 3.603, 8.429], [0.558, 3.048, 8.451], [3.46, 4.846, 8.45], [6.916, 9.828, 6.167], [4.701, 5.929, 14.505], [5.984, 8.62, 11.21], [0.179, 8.973, 6.02], [4.008, 6.889, 5.183], [3.392, 2.081, 8.471], [5.607, 4.732, 5.553], [0.598, 4.113, 11.254], [7.649, 8.38, 6.359], [3.836, 6.4, 8.327], [9.908, 4.815, 6.048], [5.872, 1.86, 5.904], [4.197, 9.058, 13.214], [5.21, 6.528, 7.476], [7.691, 7.208, 12.774], [8.511, 2.86, 11.55], [7.77, 8.082, 7.969], [4.037, 6.595, 11.444], [9.964, 6.862, 9.051], [9.162, 8.438, 5.721], [3.307, 0.58, 7.849], [8.393, 6.849, 8.761], [9.042, 3.071, 17.664], [9.458, 4.179, 11.361], [0.934, 4.253, 5.943], [1.171, 3.429, 12.595], [4.21, 3.451, 8.735], [8.279, 0.679, 9.343], [5.626, 1.098, 10.497], [0.768, 9.688, 8.996], [8.05, 8.8, 16.303], [0.987, 2.714, 5.321], [4.554, 3.597, 10.323], [1.383, 4.032, 7.472], [1.86, 5.415, 5.309], [4.829, 0.07, 7.597], [1.056, 3.17, 9.985], [8.452, 2.059, 10.168], [2.594, 0.757, 6.394], [7.766, 3.491, 6.389], [9.238, 1.983, 12.711], [0.278, 0.039, 5.514], [2.464, 6.873, 5.78], [8.795, 8.143, 15.021], [0.528, 1.597, 7.703], [6.794, 7.257, 11.445], [1.073, 1.298, 6.173], [2.22, 3.832, 16.521], [4.053, 2.413, 18.168], [7.908, 3.852, 16.079], [2.037, 9.288, 23.236], [0.567, 9.291, 21.842], [9.804, 4.015, 19.972], [8.538, 9.299, 21.635], [2.039, 2.286, 23.235], [8.374, 9.16, 19.575], [9.189, 0.494, 19.869], [6.667, 9.596, 18.655], [0.892, 0.539, 23.656], [1.984, 7.397, 19.257], [2.038, 5.784, 23.233], [9.955, 4.037, 22.12], [4.444, 4.109, 20.074], [7.292, 5.789, 23.22], [3.336, 7.536, 23.606], [4.701, 7.538, 22.13], [2.578, 2.253, 19.6], [3.335, 0.537, 23.611], [7.261, 4.072, 19.94], [7.351, 5.175, 17.736], [7.238, 7.287, 19.51], [8.538, 2.288, 21.638], [4.488, 0.79, 16.252], [0.57, 5.786, 21.837], [4.699, 0.538, 22.133], [3.239, 5.79, 19.59], [0.894, 7.577, 16.057], [7.575, 10.298, 16.001], [10.193, 3.849, 15.598], [3.284, 9.292, 21.65], [4.216, 9.221, 17.787], [9.777, 7.653, 19.9], [4.669, 5.818, 18.129], [3.584, 3.571, 14.219], [5.814, 9.289, 21.837], [4.702, 4.037, 22.13], [8.545, 5.645, 19.382], [7.58, 2.276, 14.881], [5.816, 2.286, 21.843], [1.938, 10.921, 20.033], [9.957, 7.538, 22.119], [2.935, 9.342, 19.499], [8.589, 7.541, 23.588], [6.146, 0.536, 23.655], [7.291, 9.289, 23.222], [8.542, 5.79, 21.635], [5.403, 0.563, 18.123], [0.891, 4.038, 23.657], [8.587, 0.541, 23.598], [3.288, 2.285, 21.649], [5.52, 8.548, 13.997], [0.434, 7.758, 17.997], [1.944, 4.354, 19.236], [7.293, 2.287, 23.226], [9.953, 0.541, 22.123], [3.336, 4.034, 23.606], [3.909, 2.76, 16.107], [8.527, 2.403, 19.491], [5.816, 5.789, 21.836], [6.146, 4.042, 23.651], [0.894, 7.535, 23.651], [4.439, 7.653, 20.006], [8.586, 4.04, 23.591], [0.514, 3.877, 17.722], [3.288, 5.784, 21.65], [5.802, 3.974, 18.537], [0.57, 2.289, 21.841], [6.148, 7.54, 23.65], [6.718, 1.99, 18.613], [1.002, 2.136, 18.423], [5.604, 6.195, 11.683], [5.672, 7.634, 18.302], [1.316, 3.32, 14.583], [3.546, 7.862, 12.31], [5.76, 3.53, 16.468], [6.512, 6.879, 14.455], [8.349, 0.668, 14.063], [2.116, 1.491, 15.385], [7.83, 5.399, 14.927], [1.89, 5.418, 14.383], [10.14, 5.839, 17.971], [6.999, 3.359, 11.948], [10.294, 7.313, 11.076], [3.082, 9.37, 14.382], [7.551, 10.129, 10.329], [2.76, 10.183, 16.089], [1.643, 9.474, 17.718], [4.473, 0.416, 19.886], [0.485, 7.843, 13.124], [6.863, 0.45, 12.745], [5.176, 2.482, 11.839], [10.366, 6.701, 14.595], [4.575, 10.33, 12.272]]}, "run_times": ["melt and quench of 2 cells with the learned potential PET-MAD, 64 runs (168 atoms): 2,238 to 5,325 s each on 4 vCPUs (AMD EPYC, Intel Xeon).", "r²SCAN relaxation, 127 runs (168 atoms): 553 to 5,381 s each on 16 vCPUs (AMD EPYC, Intel Xeon).", "HSE06 single point, 4 runs (168 atoms): 785 to 1,457 s each on 16 vCPUs (AMD EPYC, Intel Xeon)."]}